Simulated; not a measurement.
{"material": "amorphous SiTiO₄ on GaN", "family": "amorphous insulators on GaN and silicon carbide", "design": {"channel": "GaN", "host": "Si", "guest": "Ti", "share": 0.5, "nitrogen": 0}, "what": "one cell of amorphous SiTiO₄", "formula": "Ti18O72Si18", "method": "Quenched from the melt with the learned potential PET-MAD, which also gave the vibrations, and relaxed with its cell in r²SCAN (our DFT code). The gap with vibrations is from one snapshot, so its difference from the gap at rest is noisy. A gap is at Γ. It passes over one filled level for every 20 anions, and up to as many empty ones that are spread over fewer than ten atoms. The optical permittivity is from r²SCAN in VASP.", "check_against_measurements": {"summary": "Barriers for holes were compared with 18 photoemission values from three groups, mostly of simple oxides on GaN. A change of insulator within one group's values was 0.63 eV off, against 1.03 eV for predicting no change, but among the metal oxides alone it was hardly better than predicting no change. Barriers for electrons failed the same check (1.6 eV off, no better than no change), and oxynitrides, the interface's own dipole and the other properties are unchecked.", "properties": {"barrier for holes": {"bar": "missed, with an error in a change of 0.63 eV, where 0.5 was allowed and predicting no change gives 1.03", "least_change_taken_as_resolved": "0.65 eV"}}, "failed": {"barrier for electrons": "an error in a change of 1.63 eV, against a bar of 0.50 and 1.60 for predicting no change"}}, "known_limit": "Against 12 measured cases on GaN and SiC, ten of this method's conduction edges were within about 0.8 eV, as often high as low. MgO's was about 3 eV too low, and that of an oxide of Al and Ti 1.5 eV too high. So a change in the barrier for electrons between insulators was no better than predicting none.", "caveats": ["By our own rule, a cell is partly crystallised if its cations' strongest Bragg peak is over half a perfect crystal's. Glassy ones have 0.15 to 0.4 of it, and some lie between.", "The hybrid's gaps of these glasses can miss those of real films by about 2 eV either way. Silica's is 9.9 eV against a measured 8.9 (Afanas'ev and Stesmans, 2000), and MgO's barriers on GaN are 2.3 eV for holes and 0.1 for electrons, against a measured 1.2 and 2.8 (Supardan and colleagues, 2019)."], "quench_ps": 13.8, "partly_crystallised": false, "density_g_cm3": 2.479, "optical_permittivity_zz": 2.918, "gap_ev": {"r2scan": 3.871, "hse06": 5.106, "dielectric_dependent_pbe0": 6.811, "dielectric_dependent_pbe0_with_vibrations": 6.467}, "cations": {"Si": {"anions_around": 4.0, "median_bond_angstrom": 1.625}, "Ti": {"anions_around": 4.667, "median_bond_angstrom": 1.842}}, "largest_force_left_ev_angstrom": 0.03, "structure_from_learned_potential": {"lattice_angstrom": [[11.846, 0.0, 0.0], [0.0, 11.846, 0.0], [0.0, 0.0, 11.846]], "sites_fractional": [["O", 0.8523, 0.8368, 0.8621], ["O", 0.6842, 0.402, 0.9869], ["O", 0.6611, 0.2212, 0.7357], ["O", 0.9799, 0.0288, 0.8512], ["O", 0.5597, 0.8378, 0.413], ["O", 0.5243, 0.6283, 0.3909], ["Ti", 0.5791, 0.9776, 0.4621], ["Ti", 0.9048, 0.7079, 0.9475], ["Ti", 0.7349, 0.0611, 0.6432], ["O", 0.2789, 0.5632, 0.9999], ["Ti", 0.6469, 0.9022, 0.8908], ["O", 0.4553, 0.0888, 0.1216], ["O", 0.0515, 0.839, 0.2282], ["Ti", 0.8778, 0.227, 0.518], ["Ti", 0.1132, 0.2782, 0.1448], ["O", 0.6205, 0.2406, 0.136], ["Si", 0.42, 0.0106, 0.017], ["O", 0.3709, 0.1582, 0.3368], ["O", 0.8514, 0.7738, 0.088], ["O", 0.5941, 0.0162, 0.6225], ["Si", 0.2604, 0.4926, 0.446], ["Si", 0.3378, 0.8364, 0.164], ["Si", 0.8496, 0.9843, 0.3975], ["O", 0.0532, 0.3975, 0.2216], ["O", 0.2965, 0.3485, 0.8913], ["O", 0.1438, 0.1558, 0.2309], ["Si", 0.2323, 0.7327, 0.507], ["O", 0.2291, 0.8006, 0.8515], ["O", 0.4768, 0.3968, 0.0557], ["O", 0.0468, 0.74, 0.0136], ["Si", 0.0936, 0.5167, 0.2765], ["O", 0.0417, 0.2225, 0.0219], ["O", 0.8259, 0.2139, 0.8972], ["O", 0.4718, 0.2264, 0.5368], ["Ti", 0.5284, 0.168, 0.2404], ["O", 0.9799, 0.6221, 0.8348], ["Si", 0.0966, 0.7415, 0.1395], ["O", 0.8859, 0.0305, 0.0637], ["O", 0.4134, 0.1367, 0.7548], ["Si", 0.4643, 0.7496, 0.3726], ["O", 0.2483, 0.339, 0.1179], ["O", 0.1406, 0.9822, 0.387], ["O", 0.8585, 0.2077, 0.6785], ["Ti", 0.1821, 0.2701, 0.5875], ["Ti", 0.8079, 0.9114, 0.1241], ["Si", 0.1987, 0.3469, 0.7986], ["Si", 0.9295, 0.921, 0.7808], ["O", 0.3072, 0.0622, 0.9549], ["O", 0.221, 0.7941, 0.626], ["O", 0.0137, 0.5116, 0.6406], ["Ti", 0.278, 0.0991, 0.8094], ["O", 0.1735, 0.3876, 0.4742], ["Si", 0.727, 0.4897, 0.8903], ["Ti", 0.0084, 0.4359, 0.509], ["O", 0.8541, 0.9653, 0.6765], ["O", 0.0707, 0.6184, 0.1921], ["O", 0.6205, 0.5484, 0.8269], ["O", 0.0323, 0.2733, 0.5667], ["O", 0.9455, 0.8888, 0.4214], ["O", 0.5613, 0.2919, 0.3387], ["O", 0.2246, 0.5981, 0.5247], ["O", 0.0391, 0.8524, 0.7359], ["Ti", 0.5159, 0.5443, 0.5177], ["Si", 0.547, 0.6529, 0.7785], ["O", 0.5131, 0.9983, 0.9124], ["O", 0.173, 0.2129, 0.7648], ["O", 0.2286, 0.5174, 0.3141], ["O", 0.2908, 0.9513, 0.2223], ["O", 0.4022, 0.8789, 0.0517], ["O", 0.0824, 0.4123, 0.8281], ["O", 0.55, 0.2292, 0.9282], ["Si", 0.3877, 0.1397, 0.4756], ["Ti", 0.5565, 0.1318, 0.8147], ["O", 0.2582, 0.1567, 0.5195], ["O", 0.6778, 0.9073, 0.0373], ["O", 0.5898, 0.0655, 0.3312], ["O", 0.4261, 0.7699, 0.2436], ["O", 0.189, 0.5878, 0.771], ["O", 0.7453, 0.9767, 0.4878], ["O", 0.8019, 0.9569, 0.2726], ["Ti", 0.2767, 0.6559, 0.8739], ["O", 0.0211, 0.5327, 0.3923], ["O", 0.8728, 0.3702, 0.4692], ["Si", 0.1752, 0.8552, 0.7383], ["O", 0.6928, 0.025, 0.8094], ["Ti", 0.5999, 0.2905, 0.4806], ["O", 0.4252, 0.0103, 0.4847], ["O", 0.72, 0.194, 0.5178], ["O", 0.354, 0.7604, 0.4523], ["O", 0.4207, 0.6469, 0.8309], ["O", 0.8009, 0.5881, 0.9478], ["Ti", 0.331, 0.4217, 0.0219], ["Si", 0.0664, 0.8687, 0.3625], ["Ti", 0.9357, 0.1266, 0.9598], ["Si", 0.0596, 0.5377, 0.7685], ["O", 0.7872, 0.4061, 0.7944], ["Si", 0.5864, 0.3176, 0.0295], ["O", 0.6196, 0.4362, 0.5277], ["O", 0.1322, 0.7649, 0.4206], ["O", 0.9061, 0.1094, 0.4209], ["O", 0.2329, 0.758, 0.131], ["O", 0.247, 0.3804, 0.6745], ["O", 0.2226, 0.9837, 0.733], ["Si", 0.7856, 0.2697, 0.7793], ["O", 0.602, 0.7739, 0.8166], ["Ti", 0.2372, 0.0647, 0.304], ["O", 0.3884, 0.4631, 0.478], ["O", 0.5307, 0.6336, 0.6426]]}, "structure_after_r2scan": {"lattice_angstrom": [[12.111, 0.019, -0.316], [0.019, 11.791, -0.303], [-0.316, -0.303, 11.83]], "sites_fractional": [["O", 0.8693, 0.8247, 0.8519], ["O", 0.68, 0.4104, 0.9971], ["O", 0.6758, 0.2007, 0.7392], ["O", 0.9872, 0.0198, 0.862], ["O", 0.558, 0.8326, 0.4124], ["O", 0.5011, 0.6246, 0.3923], ["Ti", 0.5837, 0.9774, 0.4496], ["Ti", 0.9042, 0.7033, 0.9418], ["Ti", 0.7333, 0.0561, 0.6436], ["O", 0.2732, 0.5584, 0.001], ["Ti", 0.6221, 0.8989, 0.8958], ["O", 0.4546, 0.0963, 0.1195], ["O", 0.0522, 0.8437, 0.2297], ["Ti", 0.8803, 0.228, 0.5287], ["Ti", 0.1275, 0.2768, 0.1472], ["O", 0.6156, 0.2515, 0.141], ["Si", 0.4099, 0.0152, 0.016], ["O", 0.3879, 0.1725, 0.3305], ["O", 0.8563, 0.7785, 0.0821], ["O", 0.598, 0.0099, 0.6128], ["Si", 0.2594, 0.4889, 0.4404], ["Si", 0.3307, 0.8467, 0.1669], ["Si", 0.8506, 0.9817, 0.4002], ["O", 0.0545, 0.3997, 0.2029], ["O", 0.2921, 0.3346, 0.888], ["O", 0.1532, 0.1701, 0.2522], ["Si", 0.2368, 0.7368, 0.5066], ["O", 0.2273, 0.8044, 0.8577], ["O", 0.4746, 0.4007, 0.0494], ["O", 0.0455, 0.7356, 0.0117], ["Si", 0.0911, 0.5185, 0.27], ["O", 0.056, 0.2091, 0.0257], ["O", 0.8345, 0.2107, 0.9045], ["O", 0.487, 0.2355, 0.5437], ["Ti", 0.531, 0.1731, 0.2418], ["O", 0.972, 0.6061, 0.8333], ["Si", 0.0953, 0.7442, 0.14], ["O", 0.8849, 0.032, 0.0688], ["O", 0.4178, 0.1314, 0.7507], ["Si", 0.4542, 0.7512, 0.3737], ["O", 0.2583, 0.3362, 0.1182], ["O", 0.1411, 0.9884, 0.3922], ["O", 0.8735, 0.224, 0.6882], ["Ti", 0.187, 0.27, 0.5726], ["Ti", 0.8081, 0.9132, 0.1215], ["Si", 0.1987, 0.3424, 0.7881], ["Si", 0.9369, 0.9142, 0.7806], ["O", 0.3028, 0.0731, 0.9518], ["O", 0.2286, 0.7906, 0.632], ["O", 0.0177, 0.511, 0.6316], ["Ti", 0.2838, 0.106, 0.8041], ["O", 0.1712, 0.3883, 0.4665], ["Si", 0.7155, 0.4898, 0.8959], ["Ti", 0.0086, 0.4327, 0.498], ["O", 0.8536, 0.9689, 0.6863], ["O", 0.0713, 0.6237, 0.1929], ["O", 0.6049, 0.5382, 0.8294], ["O", 0.0395, 0.2718, 0.5545], ["O", 0.9502, 0.8912, 0.4227], ["O", 0.5764, 0.2941, 0.3493], ["O", 0.2371, 0.6012, 0.5187], ["O", 0.0443, 0.8529, 0.7266], ["Ti", 0.5035, 0.5396, 0.5163], ["Si", 0.5291, 0.6415, 0.7847], ["O", 0.4994, 0.9978, 0.9139], ["O", 0.1769, 0.2091, 0.7405], ["O", 0.2237, 0.514, 0.3098], ["O", 0.29, 0.963, 0.2312], ["O", 0.3884, 0.8867, 0.0544], ["O", 0.0853, 0.4069, 0.8169], ["O", 0.559, 0.2314, 0.9254], ["Si", 0.4056, 0.1535, 0.4672], ["Ti", 0.5593, 0.1259, 0.8147], ["O", 0.2727, 0.1631, 0.4956], ["O", 0.6743, 0.9068, 0.0378], ["O", 0.5937, 0.063, 0.3225], ["O", 0.4176, 0.7755, 0.2437], ["O", 0.1808, 0.5905, 0.7749], ["O", 0.7484, 0.9737, 0.4853], ["O", 0.8017, 0.9531, 0.2727], ["Ti", 0.2705, 0.6574, 0.8826], ["O", 0.0195, 0.5275, 0.383], ["O", 0.8712, 0.3671, 0.4722], ["Si", 0.178, 0.8548, 0.7406], ["O", 0.6771, 0.0087, 0.8139], ["Ti", 0.6134, 0.2966, 0.492], ["O", 0.4357, 0.021, 0.4703], ["O", 0.7259, 0.1922, 0.5291], ["O", 0.35, 0.7748, 0.4522], ["O", 0.4096, 0.6391, 0.8408], ["O", 0.7915, 0.5939, 0.9439], ["Ti", 0.3288, 0.4184, 0.0206], ["Si", 0.068, 0.8735, 0.3662], ["Ti", 0.9406, 0.1201, 0.9684], ["Si", 0.0577, 0.5328, 0.7653], ["O", 0.775, 0.401, 0.8051], ["Si", 0.586, 0.3245, 0.0331], ["O", 0.6186, 0.4468, 0.5366], ["O", 0.1329, 0.7693, 0.4236], ["O", 0.9032, 0.1083, 0.4279], ["O", 0.2275, 0.7655, 0.1308], ["O", 0.2472, 0.3817, 0.6702], ["O", 0.2249, 0.9835, 0.7356], ["Si", 0.7926, 0.2657, 0.7878], ["O", 0.5862, 0.7636, 0.8217], ["Ti", 0.2397, 0.0738, 0.3242], ["O", 0.3833, 0.448, 0.4713], ["O", 0.5038, 0.6253, 0.648]]}, "run_times": ["r²SCAN and HSE06 on the channel's crystal in our DFT code (4 atoms): 11 s on 16 vCPUs (Intel Xeon).", "melt, quench and vibrations of the glass with PET-MAD, 6 runs (108 atoms): 1,523 to 1,794 s each on 4 vCPUs (AMD EPYC).", "r²SCAN relaxation of the glass in our DFT code, 6 runs (108 atoms): 120 to 545 s each on 16 vCPUs (AMD EPYC, Intel Xeon).", "levels of the glass in our DFT code, once with HSE06 and twice with dielectric-dependent PBE0, 6 runs (108 atoms): 301 to 599 s each on 16 vCPUs (AMD EPYC, Intel Xeon).", "melt and quench of the insulator on the channel with PET-MAD, 10 runs (291 atoms): 601 to 1,738 s each on 16 vCPUs (AMD EPYC, Intel Xeon).", "r²SCAN relaxation of the stack in our DFT code, 10 runs (381 atoms): 398 to 721 s each on 16 vCPUs (AMD EPYC, Intel Xeon)."]}